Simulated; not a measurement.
{"formula": "Co3InSnS2", "space_group": "R-3m", "property": "point defect", "of": {"defect": "S vacancy"}, "method": {"name": "HSE06 supercell at one k-point, with the atoms held where r²SCAN left them after a search in PBEsol, and corrected for its size", "program": "VASP 6.6.1, with our DFT code for the band gap and the permittivities, and pydefect 0.10.1 for the correction", "known_error": "Seven anion vacancies' levels were 0.5 eV from measured ones on average."}, "notes": ["Charges from +2 to −2 were calculated, in a supercell of 56 atoms whose images lie 10.5 Å apart. There, at one mean-value k-point, away from Γ, VASP relaxed ten defect structures with PBEsol, and then, with r²SCAN, the best at each charge that the defect held. A relaxation stops, often at its first step in the second functional, once it is predicted to gain under 4 meV more in the first or 8 meV in the second, and that gain is counted. One that runs out of steps may have up to 50 meV left. The size correction (after Kumagai and Oba) uses a static permittivity of 51 to 52 by axis.", "HSE06 may make the gap of a non-magnetic compound of Co far too wide, as it does pyrite's by over 1 eV, so levels may lie nearer one edge or both than is given.", "The remaining notes are on the crystal's structure and ground state.", "r²SCAN puts the magnetic metals Cr, Fe and Co too low in energy beside many of their compounds, so this crystal's energy above the hull may be too high."], "caution": "The crystal's structure or ground state is in some doubt; see the notes after the results.", "values": {"host_band_gap_eV": 0.72, "stable_charges": [0], "transition_levels": []}, "structure": {"cell": {"a": 5.252, "c": 13.528}, "sites": [["Co", "9d", 0.5, 0, 0.5], ["In", "3a", 0, 0, 0], ["Sn", "3b", 0, 0, 0.5], ["S", "6c", 0, 0, 0.279]], "relaxed_in": "r²SCAN", "starting_structure": "a calculated one from the Materials Project"}, "ground_state": {"method": "r²SCAN", "program": "our DFT code", "energy_above_hull_meV_per_atom": 34, "magnetic_order": "none"}, "notes_on_the_results": {"notes": ["VASP then ran HSE06 on two of the defect's structures and on the perfect cell, with the atoms held. Those are the states that were stable in r²SCAN or might become so, and the hybrid hasn't tested any other charge. The valence-band top is the perfect cell's highest level, moved by r²SCAN's step from its k-point to the true top, and the gap of 0.7 eV is HSE06's by our DFT code. These values leave out spin–orbit coupling, which hardly changes the ground state's gap.", "The defect is neutral at every Fermi level, with no level found in the gap. No positive state was found to be stable in the gap. No negative state was found to be stable in the gap (though the crossing (0/−2) lies only 0.34 eV inside the conduction band).", "Counting from the valence-band top, the study from r²SCAN's energies, in the same gap, has no level in the gap.", "At a charge of 0, its 3 nearest Co (at first 2.15 Å away) move by under 0.05 Å on average.", "The remaining notes are on the crystal's structure and ground state.", "In r²SCAN, a gap as narrow as this crystal's is often half the real one, or less."]}, "run_times": {"this_property": ["Our DFT code, r²SCAN single point (7 atoms, 108 k-points): 7 s on 4 vCPUs (AMD EPYC).", "Our DFT code, HSE06 single point with band energies, 2 runs (7 atoms, 5×5×5 k-mesh): 35 s (bands at 3 k-points) and 49 s (bands at 5 k-points) on 16 vCPUs (AMD EPYC).", "Our DFT code, HSE06 single point (7 atoms, 5×5×5 k-mesh): 21 s on 16 vCPUs (AMD EPYC).", "Our DFT code, r²SCAN single point with band energies (7 atoms, 6×6×6 k-mesh, bands at 4 k-points): 7 s on 4 vCPUs (AMD EPYC).", "Our DFT code, r²SCAN DFPT Γ-point phonons, permittivity and Born charges with their ground state (7 atoms, 7×7×7 k-mesh, further k-points of its own for the field's response): 45 s on 16 vCPUs (AMD EPYC).", "pydefect, finite-size charge corrections, 10 runs: 2 s each on 4 vCPUs (Intel Xeon), summing to 20 s.", "Its runs, timed or not, include those on the perfect crystal, and the semilocal search for the defect's structures."]}}